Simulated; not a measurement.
{"formula": "Mo0.75Zr0.25S2", "space_group": "R3m", "property": "random alloy", "of": {"alloy": "Mo1-xZrxS2", "x": 0.25}, "method": {"name": "r²SCAN+rVV10 on a special quasirandom cell of 60 atoms, at 0 K and without the entropy of mixing", "program": "The DFT code, and icet 4.0 for the arrangement", "known_error": "We have no test on such alloys, and in our tests on eight alloys of two metals, the mixing energy missed the measured or fitted one by 17 meV per atom on average, and by 48 in Cu–Au."}, "notes": ["The distances are means over each shared site's 6 nearest atoms.", "The formation energy is relative to bcc Mo, ω-Zr (lower in r²SCAN+rVV10 than its usual form) and orthorhombic S₈."], "caution": "Some of these results are doubtful; see the notes after them.", "values": {"mixing_energy_meV_per_atom": 72.3, "interaction_parameter_eV_per_shared_site": 1.157, "formation_energy_eV_per_atom": -1.067, "net_spin_moment_μB_per_atom": 0.02, "density_g_per_cm3": 4.65, "volume_Å3_per_atom": 18.92, "volume_above_vegards_law_percent": -1.1, "mean_nearest_neighbour_distances_Å": {"Mo–S": 2.42, "Zr–S": 2.54}}, "structure": {"cell": {"a": 3.284, "c": 18.228}, "sites": [[{"Mo": 0.75, "Zr": 0.25}, "3a", 0, 0, 0], ["S", "3a", 0, 0, 0.2487], ["S", "3a", 0, 0, 0.4181]], "relaxed_in": "r²SCAN+rVV10", "starting_structure": "one between the relaxed MoS2 and ZrS2, both begun in the structure of MoS2, which is a measured one from the Crystallography Open Database"}, "ground_state": {"method": "r²SCAN+rVV10", "program": "dft", "energy_above_hull_meV_per_atom": 126}, "notes_on_the_results": {"notes": ["The cell has no gap in r²SCAN+rVV10, so HSE06 wasn't run.", "By a learned potential, ZrS2 would distort in this structure and gain 4 meV per atom. Its energy and volume leave that out, while the alloy's cell was free to distort, so the mixing energy may be too low, and the departure from Vegard's law may be the distortion's.", "Among measured and predicted phases the hull is of MoS2 (P6_3/mmc) and ZrS2 (P-3m1), and lies 54 meV per atom below the end members in this structure, from which the mixing energy is taken.", "The mixing energy takes the end members on the cell's own k-points, and would be 72.3 meV per atom with them on their usual meshes. In our tests on small cells of metals, the k-points left errors of up to 4 meV per atom in the mixing energy.", "Neither end member was found to have moments, and the cell was started with parallel spins on Zr. Another cell, which was started without spin, gave a mixing energy of 72.4 meV per atom, at x = 0.25. No other start was tried, so a lower state may exist.", "The structure is the supercell's average, in MoS2's symmetry, and the atoms lie up to 0.21 Å from its sites. A learned potential took the relaxation's first steps, and DFT finished it."]}, "run_times": {"this_property": ["r²SCAN+rVV10 single point (3 atoms, 196 k-points, spin-polarised): 3 s on 4 vCPUs (AMD EPYC).", "r²SCAN+rVV10 relaxation, 2 runs (3 atoms): 4 s (196 k-points, 8 steps) and 4 s (722 k-points, 3 steps) on 4 vCPUs (AMD EPYC).", "r²SCAN+rVV10 single point with band energies, 2 runs (3 atoms, 196 k-points): 3 s (bands at 38 k-points) and 4 s (bands at 151 k-points) on 4 vCPUs (AMD EPYC).", "The learned potential PET-MAD, first guess at the structure, which DFT may not use (3 atoms): 15 s on 4 vCPUs (AMD EPYC).", "r²SCAN+rVV10 single point, 4 runs (3 atoms): from 7 s (648 k-points) to 11 s (196 k-points, spin-polarised) on 4 vCPUs (Intel Xeon), summing to 37 s.", "r²SCAN+rVV10 single point, 6 runs: from 16 s (3 atoms, 2,000 k-points) to 12 min (60 atoms, 100 k-points, spin-polarised) on 16 vCPUs (Intel Xeon), summing to 24 min.", "r²SCAN+rVV10 relaxation, 4 runs (3 atoms): from 7 s (196 k-points, 5 steps) to 10 s (256 k-points, 7 steps) on 4 vCPUs (Intel Xeon), summing to 35 s.", "r²SCAN+rVV10 relaxation, 2 runs (60 atoms, 3×3×3 k-mesh): 3.0 min (6 steps) and 5.6 min (spin-polarised, 5 steps) on 16 vCPUs (Intel Xeon).", "r²SCAN+rVV10 single point with band energies, 3 runs (3 atoms, 432 k-points): from 5 s (bands at 12 k-points) to 11 s (bands at 181 k-points) on 4 vCPUs (Intel Xeon), summing to 23 s.", "The learned potential PET-OMat, relaxations of the shaken end members, with the choice of their supercell (60 atoms): 2.4 min on 4 vCPUs (AMD EPYC).", "icet and the learned potential PET-OMat, search for a special quasirandom structure, and its relaxation to start DFT from (60 atoms): 80 s on 4 vCPUs (AMD EPYC).", "r²SCAN+rVV10 relaxation, unconverged, 2 runs (60 atoms, 3×3×3 k-mesh, 6 steps): 3.7 min and 8.1 min (spin-polarised) on 16 vCPUs (Intel Xeon).", "Together these used 12 vCPU-hours.", "Its runs, timed or not, include those on its pure end members."]}}